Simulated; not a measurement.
{"formula": "PdPtAu6", "space_group": "P4/mmm", "property": "electric field gradients and quadrupole couplings", "method": {"name": "r²SCAN", "program": "dft", "known_error": "These runs use's own PAW data, which differ from the ground state's."}, "notes": ["The gradients are for atoms at rest. Vzz is the tensor's principal value of largest size. A coupling is the size of eQVzz/h, for the isotope's tabulated quadrupole moment Q (Stone, IAEA, INDC(NDS)-0833, 2021). A site's number counts its element's sites in the structure's order.", "Spin–orbit coupling is left out, which can move the gradients at and beside Pt and Au. In our tests it moved some heavy elements' by next to nothing, and Bi's in Bi₂Se₃ by over half.", "We haven't compared a gradient at Pt with measurement, so the known error doesn't cover it."], "caution": "Some of these results are doubtful; see the notes after them.", "structure": {"cell": {"a": 4.073, "c": 8.131}, "sites": [["Pd", "1a", 0, 0, 0], ["Pt", "1b", 0, 0, 0.5], ["Au", "1c", 0.5, 0.5, 0], ["Au", "1d", 0.5, 0.5, 0.5], ["Au", "4i", 0, 0.5, 0.2493]], "relaxed_in": "r²SCAN", "starting_structure": "a calculated one from the Alexandria database"}, "values": {"sites": {"Pd": {"Vzz_1e21_V_per_m2": null}, "Pt": {"Vzz_1e21_V_per_m2": 0.12, "asymmetry": 0.0}, "Au1": {"Vzz_1e21_V_per_m2": 3.09, "asymmetry": 0.0, "Vzz_axis": "along c", "isotope": "197Au", "quadrupole_coupling_size_MHz": 40.9, "highest_NQR_line_MHz": 20.4}, "Au2": {"Vzz_1e21_V_per_m2": 6.51, "asymmetry": 0.0, "Vzz_axis": "along c", "isotope": "197Au", "quadrupole_coupling_size_MHz": 86.1, "highest_NQR_line_MHz": 43.1}, "Au3": {"Vzz_1e21_V_per_m2": 4.9, "asymmetry": 0.02, "Vzz_axis": "at right angles to c", "isotope": "197Au", "quadrupole_coupling_size_MHz": 64.8, "highest_NQR_line_MHz": 32.4}}}, "ground_state": {"method": "r²SCAN", "program": "dft", "energy_above_hull_meV_per_atom": 23, "magnetic_order": "none"}, "notes_on_the_results": {"notes": ["In 10²¹ V/m², Vzz comes out as −0.04 (asymmetry 0.00) at Pd. That isn't given as a value, since it changes much with the k-points.", "By Löwdin's projections in the DFT code, Au1's d orbitals hold 9.76 electrons, and dxy + dx²−y² − (dxz + dyz)/2 − dz² is +0.01, with z along the axis of Vzz; Au2's d orbitals hold 9.74 electrons, and dxy + dx²−y² − (dxz + dyz)/2 − dz² is −0.01, with z along the axis of Vzz; Au3's d orbitals hold 9.75 electrons, and dxy + dx²−y² − (dxz + dyz)/2 − dz² is 0.00, with z along the axis of Vzz. These counts move charge from anions to cations, so they compare only between sites with like neighbours, and to about 0.03 electron. A positive imbalance makes Vzz more positive, but uneven p orbitals, which aren't counted, often outweigh it.", "The gradient at Pt is what is left of large parts that cancel.", "The gradient at Au1, Au2 and Au3 is less sure than the known error says. Those of linear gold(I) were 11 to 38% too small, and those of square-planar gold(III) up to 1.9 mm/s off, most of all where the measured one is near zero.", "At Pt, a coarser mesh of k-points may change the gradient by up to a quarter, or by 0.04 × 10²¹ V/m² where it is small."]}, "run_times": {"this_property": ["r²SCAN single point with electric field gradients (8 atoms, 2,744 k-points): 97 s on 4 vCPUs (Intel Xeon).", "r²SCAN single point with electric field gradients on a coarser k-mesh as a check (8 atoms, 1,352 k-points): 30 s on 4 vCPUs (Intel Xeon).", "r²SCAN single point (8 atoms, 648 k-points): 22 s on 4 vCPUs (AMD EPYC).", "Together these used 9.9 vCPU-minutes."]}}